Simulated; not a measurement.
{"formula": "PbSbF7", "space_group": "P-1", "property": "effective masses", "method": {"name": "r²SCAN+rVV10 without spin–orbit coupling or phonons, as the bare bands' conductivity masses, averaged over each edge's carriers at 300 K", "program": "The DFT code and BoltzTraP2 26.3.1", "known_error": "We have no test on bands as narrow as its holes', whose masses depend strongly on the functional, and whose real carriers often hop as small polarons, while in our tests the electrons' masses of 12 semiconductors were 8% off HSE06's."}, "notes": ["A carrier's mass is the harmonic mean over directions.", "The distance to the next band is the least at one k-point, among the states within 0.1 eV of the edge.", "Spin–orbit coupling on its heavy atoms can change the masses markedly.", "Coordinates of k are in the reciprocal axes of the conventional cell.", "The remaining notes are on the crystal's structure and ground state.", "Without spin–orbit coupling, the gap in r²SCAN+rVV10 of a halide of Tl or Pb is typically about 10% too narrow."], "values": {"electron_mass_mₑ": 1.1, "electron_masses_by_direction_mₑ": {"at 10° from b": 0.72, "at 8° from a": 1.1, "at 7° from the normal to the ab plane": 2.9}, "electron_density_of_states_mass_mₑ": 1.3, "effective_density_of_conduction_states_at_300_K_per_cm3": 3.6e+19, "conduction_bottom_at": "zone-boundary point k = (0, 0.5, −0.5)", "distance_to_the_next_conduction_band_eV": 0.5, "hole_mass_mₑ": 5.1, "hole_masses_by_direction_mₑ": {"at 24° from the normal to the bc plane": 3.3, "at 3° from [1−1−1]": 4.2, "at 2° from [01−1]": 22}, "hole_density_of_states_mass_mₑ": 4.8, "effective_density_of_valence_states_at_300_K_per_cm3": 2.6e+20, "valence_top_at": "Γ", "distance_to_the_next_valence_band_eV": 0.56}, "structure": {"cell": {"a": 4.682, "b": 7.351, "c": 7.562, "alpha": 106.57, "beta": 102.34, "gamma": 90.37}, "sites": [["Pb", "2i", 0.1668, 0.3529, 0.295], ["Sb", "2i", 0.352, 0.1832, 0.7824], ["F", "2i", 0.049, 0.0551, 0.8398], ["F", "2i", 0.1124, 0.1857, 0.5456], ["F", "2i", 0.2093, 0.4188, 0.8987], ["F", "2i", 0.2809, 0.5641, 0.5916], ["F", "2i", 0.3458, 0.6858, 0.2743], ["F", "2i", 0.4126, 0.8016, 0.976], ["F", "2i", 0.4838, 0.9458, 0.6688]], "relaxed_in": "r²SCAN+rVV10", "starting_structure": "a calculated one from the Materials Project"}, "ground_state": {"method": "r²SCAN+rVV10", "program": "dft", "energy_above_hull_meV_per_atom": 0, "magnetic_order": "none"}, "run_times": {"this_property": ["r²SCAN+rVV10 single point with band energies, 5 runs (18 atoms, 45 k-points): from 14 s (bands at 122 k-points) to 18 s (bands at 320 k-points) on 16 vCPUs (AMD EPYC), summing to 79 s.", "BoltzTraP2, band interpolation and Boltzmann transport (18 atoms, 3 bands, 649 irreducible k-points): 9 s on 4 vCPUs (Intel Xeon).", "Together these used 22 vCPU-minutes."]}}